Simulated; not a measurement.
{"formula": "BaSbAsO6", "space_group": "P312", "property": "band gap", "method": {"name": "HSE06, without phonons or spin–orbit coupling, but for the values that name the coupling", "program": "dft"}, "notes": ["HSE06's band edges were sought on its k-mesh, at points where the ground state's bands lie at or near their edges, and where its own levels pointed to a narrower gap. So a place that symmetry doesn't fix is usually taken from those bands, and is only rough.", "The change that spin–orbit coupling makes to the gap is from HSE06 made self-consistent with it.", "Coordinates of k are in the reciprocal axes of the conventional cell."], "structure": {"cell": {"a": 5.118, "c": 5.831}, "sites": [["Ba", "1a", 0, 0, 0], ["Sb", "1d", "1/3", "2/3", 0.5], ["As", "1f", "2/3", "1/3", 0.5], ["O", "6l", 0.3955, 0.0203, 0.3153]], "relaxed_in": "r²SCAN", "starting_structure": "a calculated one from the Alexandria database"}, "values": {"band_gap_eV": 4.99, "gap_type": "indirect", "valence_top_at": "near k = (0.34, −0.16, 0.09)", "conduction_bottom_at": "Γ", "least_direct_gap_eV": 5.12, "least_direct_gap_at": "Γ", "band_gap_with_spin_orbit_eV": 4.97, "least_direct_gap_with_spin_orbit_eV": 5.1}, "ground_state": {"method": "r²SCAN", "program": "dft", "energy_above_hull_meV_per_atom": 17, "band_gap_eV": 3.9, "band_gap_with_spin_orbit_eV": 3.89, "magnetic_order": "none"}, "notes_on_the_results": {"on_the_method": {"known_error": "In our tests on crystals other than halides to which it gave 4 to 6 eV, HSE06 missed 14 measured band gaps by 0.4 eV on average, nearly always too narrow, and 28 edges of absorption by as much, either way."}}, "run_times": {"this_property": ["HSE06 single point with band energies, 2 runs (9 atoms): 14 s (48 k-points, bands at 1 k-point) and 21 s (4×4×4 k-mesh, bands at 2 k-points) on 16 vCPUs (AMD EPYC).", "HSE06+SOC single point with band energies (9 atoms, 48 k-points, bands at 1 k-point): 92 s on 16 vCPUs (AMD EPYC).", "Together these used 34 vCPU-minutes."]}}